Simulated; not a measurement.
{"formula": "Sr5C4S", "space_group": "Cm", "property": "plasma frequency and Fermi velocity", "method": {"name": "r²SCAN", "program": "The DFT code and BoltzTraP2 26.3.1", "known_error": "In our tests on 28 metals, its plasma frequencies missed the measured ones by 13% in the median and were mostly too high, most of all in the magnets Fe and FeSn, at 1.7 and 2.6 times the measured."}, "notes": ["BoltzTraP2 interpolated the bands from 774 irreducible k-points. The sums over the Fermi surface are at 300 K, without spin–orbit coupling. The plasma frequency is Drude's, unscreened. All electrons are taken to have one mean free path λ, which isn't calculated. Correlations that make electrons heavier are left out.", "These are the figures of the magnetic order that is given, and can change much with that order.", "The remaining notes are on the crystal's structure and ground state.", "r²SCAN can give a metal moments that are too large, or that the real one lacks, and can choose the wrong order."], "structure": {"cell": {"a": 13.492, "b": 5.764, "c": 9.52, "beta": 131.13}, "sites": [["Sr", "2a", 0, 0, 0], ["Sr", "2a", 0.1827, 0, 0.6134], ["Sr", "2a", 0.3758, 0, 0.2032], ["Sr", "2a", 0.5669, 0, 0.7649], ["Sr", "2a", 0.767, 0, 0.4044], ["C", "2a", 0.0198, 0, 0.7077], ["C", "2a", 0.1348, 0, 0.8668], ["C", "2a", 0.6259, 0, 0.5327], ["C", "2a", 0.7437, 0, 0.6881], ["S", "2a", 0.2744, 0, 0.4]], "relaxed_in": "r²SCAN", "starting_structure": "a calculated one from the Open Quantum Materials Database"}, "values": {"plasma_frequency_eV": 1.27, "rms_fermi_velocity_1e5_m_per_s": 2.07, "resistivity_times_mean_free_path_1e-16_ohm_m2": 64.7, "lowest_plasma_frequency_eV": 0.74, "highest_plasma_frequency_eV": 1.64, "resistivity_times_mean_free_path_along_best_axis_1e-16_ohm_m2": 38.2, "resistivity_times_mean_free_path_along_worst_axis_1e-16_ohm_m2": 172}, "ground_state": {"method": "r²SCAN", "program": "dft", "energy_above_hull_meV_per_atom": 84, "magnetic_order": "antiferromagnetic"}, "notes_on_the_results": {"notes": ["The plasma frequency is 1.64 eV along b, 1.27 at 15° from a and 0.74 at 15° from the normal to the ab plane, with a root mean square of 1.27. On their own k-mesh, these sums have 0.40 states per eV and atom at the Fermi level.", "The resistivity times λ is 38.2 × 10⁻¹⁶ Ω m² along b, 69.6 at 16° from a and 172 at 16° from the normal to the ab plane, with a harmonic mean of 64.7."]}, "run_times": {"this_property": ["r²SCAN single point with band energies, 7 runs (20 atoms, 168 k-points, spin-polarised): from 37 s (bands at 46 k-points) to 7.1 min (bands at 320 k-points) on 16 vCPUs, summing to 29 min.", "BoltzTraP2, band interpolation and Boltzmann transport, 4 runs (20 atoms, 12 bands): from 2 s (46 irreducible k-points) to 4 s (774 irreducible k-points) on 4 vCPUs (AMD EPYC), summing to 13 s.", "Together these used 7.7 vCPU-hours."]}}